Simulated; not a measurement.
{"formula": "NaPdPaTe3", "space_group": "Cmcm", "property": "spin–orbit splittings at the band edges", "method": {"name": "r²SCAN with spin–orbit coupling", "program": "dft", "known_error": "In our tests on 11 semiconductors with no atom heavier than tellurium, r²SCAN's split-off energies were typically 5% under the measured ones (in Carrier and Wei, arXiv:cond-mat/0403409), while its gaps are usually too narrow, and its spin splittings have had only one test against measurement (Sakano et al., arXiv:1205.3005)."}, "notes": ["The bands, and so the gap, were made self-consistent with spin–orbit coupling, with no atom moved.", "The crystal has an inversion, which with time reversal keeps every level twofold, so no band's spins are split.", "Coordinates of k are in the reciprocal axes of the conventional cell.", "The remaining notes are on the crystal's structure and ground state.", "Few compounds of Pa have been made, so a missing competing phase is likelier than usual.", "The ground state's two gaps alone don't show whether spin–orbit coupling has inverted the bands.", "Without spin–orbit coupling, a narrow gap in r²SCAN+rVV10 of a compound of Sb, Te, Hg or Tl can be too wide as well as too narrow.", "With spin–orbit coupling a gap in r²SCAN+rVV10 is usually too narrow, unless the bands are inverted, so it needn't be nearer the real one than the gap without."], "caution": "Some of these results are doubtful; see the notes after them.", "values": {"r²SCAN_gap_without_the_coupling_eV": 0.39, "r²SCAN_gap_with_the_coupling_eV": 0.25, "valence_top_at": "zone-boundary point k = (0, 1, 0)", "conduction_bottom_at": "near k = (0.53, 0, 0)", "valence_spin_splitting_meV": 0, "valence_spin_splitting_coefficient_α_eV_Å": 0, "conduction_spin_splitting_meV": 0, "conduction_spin_splitting_coefficient_α_eV_Å": 0}, "structure": {"cell": {"a": 4.224, "b": 14.729, "c": 10.926}, "sites": [["Na", "4c", 0, 0.2345, 0.25], ["Pd", "4c", 0, 0.5252, 0.25], ["Pa", "4a", 0, 0, 0], ["Te", "4c", 0, 0.911, 0.25], ["Te", "8f", 0, 0.359, 0.5607]], "relaxed_in": "r²SCAN+rVV10", "starting_structure": "a calculated one from the Alexandria database"}, "ground_state": {"method": "r²SCAN+rVV10", "program": "dft", "energy_above_hull_meV_per_atom": 0, "magnetic_order": "none"}, "notes_on_the_results": {"notes": ["In so narrow a gap the coupling may have inverted the bands, which this calculation doesn't check.", "Without the coupling, neither edge is a threefold level that lies clear of the other bands, so no split-off energy is given."]}, "run_times": {"this_property": ["r²SCAN single point, 2 runs (12 atoms): 9 s (48 k-points) and 14 s (120 k-points) on 4 vCPUs (AMD EPYC).", "r²SCAN single point with band energies (12 atoms, 80 k-points, bands at 100 k-points): 15 s on 16 vCPUs (AMD EPYC).", "r²SCAN single point with band energies (12 atoms, 80 k-points, bands at 17 k-points): 19 s on 4 vCPUs (AMD EPYC).", "r²SCAN+SOC single point with band energies (12 atoms, 81 k-points, with a search for the band edges over many further k-points): 24 s on 16 vCPUs (Intel Xeon).", "Together these used 13 vCPU-minutes."]}}